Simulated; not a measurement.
{"formula": "Cs2SnI6", "space_group": "Fm-3m", "property": "infrared spectrum", "method": {"name": "r²SCAN+rVV10, from the harmonic vibrations at Γ and the Born charges, with the response to a field in r²SCAN", "program": "dft", "known_error": "In our tests of r²SCAN on 200 measured infrared and Raman lines of 41 crystals, half of the frequencies were within 1.6% and nine in ten within 7%, soft ones worst, but no intensity was compared with a measurement."}, "notes": ["By symmetry, the optical modes are A1g + Eg + 2T2g, seen in Raman spectra alone; 3T1u, seen in infrared spectra alone; and T1g + T2u, seen in neither.", "Only a few kinds of bond are examined in naming a mode's motion, so it may also stretch others.", "The lines are at their harmonic, transverse frequencies. Stability away from Γ wasn't calculated. Intensities are areas, averaged over directions and for a mole of the formula as it's written. A relative one has the largest as 100, and is null where symmetry forbids the line. Only the main shares of the kinetic energy are given.", "The values leave out spin–orbit coupling."], "caution": "Some of these results are doubtful; see the notes after them.", "values": {"infrared_active_lines": 3, "strongest_line_cm-1": null}, "structure": {"cell": {"a": 11.613}, "sites": [["Cs", "8c", 0.25, 0.25, 0.25], ["Sn", "4a", 0, 0, 0], ["I", "24e", 0.2474, 0, 0]], "relaxed_in": "r²SCAN+rVV10", "starting_structure": "a measured one from the Crystallography Open Database"}, "ground_state": {"method": "r²SCAN+rVV10", "program": "dft", "energy_above_hull_meV_per_atom": 0, "magnetic_order": "none"}, "notes_on_the_results": {"notes": ["In r²SCAN+rVV10 the least direct gap is only 0.26 eV, under our limit of 0.3 eV, below which the response to a field may not be converged. So the spectrum's numbers are only as calculated, and none but the number of lines counts as a value.", "The Born charges, as means over directions and each element's atoms, are 1.35 for Cs, 3.71 for Sn and −1.07 for I. A line's dipole needn't follow from the mean Born charges, since their principal values run from −1.93 to −0.64 for I. A flat surface's strongest phonon polariton, at which the permittivity is −1, lies at 175 cm⁻¹.", "The lowest frequency is too near zero to tell whether the crystal would distort, since for such a vibration a real one under 20 cm⁻¹ can't be told from an imaginary one.", "The highest longitudinal wave lies at 177 cm⁻¹.", "The remaining notes are on the crystal's structure and ground state.", "In r²SCAN+rVV10, a gap as narrow as this crystal's is often half the real one, or less."]}, "run_times": {"this_property": ["r²SCAN+rVV10 finite-difference Γ-point phonons with their ground state (9 atoms, 5×5×5 k-mesh): 41 s on 16 vCPUs (Intel Xeon).", "r²SCAN DFPT permittivity and Born charges with their ground state (9 atoms, 5×5×5 k-mesh, further k-points of its own for the field's response): 58 s on 16 vCPUs (AMD EPYC).", "Together these used 26 vCPU-minutes."]}}